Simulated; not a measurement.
{"property": "segregation of a dopant, solute or vacancy to a planar fault", "host": "Ti", "host_structure": "hcp", "fault": "I2 stacking fault on (0 0 0 1)", "guest": "Ga on a site of Ti", "series": ["Guests on sites of Ti at the I2 stacking fault on (0 0 0 1) in hcp Ti"], "definition": "A segregation energy is that of the cell with the guest at a site, less that with it at the reference, 10.5 Å from the fault's middle. A negative one means that the fault binds the guest.", "method": "r²SCAN, with plane waves and PAW, in a fixed periodic cell of 120 sites, in which the faults lie 23 Å apart and the guest 10.2 Å from its images. The learned potential PET-MAD, which knows no charge, relaxed 15 starts, with the guest or its neighbours pushed off each site. r²SCAN relaxed every atom, from each ideal site, keeping each start's symmetry. The plane waves faded out smoothly about a cutoff of 360 eV, with Gaussian smearing of 0.2 eV, and energies are taken to zero width. It was relaxed on 3×3×1 k-points, and its energy is on 6×6×2. The DFT code's search for lower electronic states ran on each final structure, on the coarser mesh, and included magnetic ones. PBEsol and RPBE repeated the main sites as single points on r²SCAN's structures, at 330 and 330 eV. The structures were scaled by 0.989 for PBEsol and 1.011 for RPBE, which brings the pure host to that functional's own volume. There is no spin–orbit coupling, and no vibration or temperature. Neighbours are listed out to 3.51 Å, or to 1.22 times the nearest one's distance if that is more.", "known_errors": "No segregation energy has been checked directly. The changes that they imply in an intrinsic fault's energy missed their check against four measured alloys of Cu and Ag, with 5 to 10% of solute: all fell, as measured, but the median error was 75% (8 mJ/m²), and the three of Cu fell too far. Wider or longer cells, or denser k-meshes, moved the energies of ten substitutional solutes in nonmagnetic elemental metals by 0.005 eV (5%) on average, and at most by 0.02. Larger cells weren't tried in compounds. A search with three times the starts and no symmetry changed one of 13 cases drawn at random, none of them an interstitial, by over 0.01 eV. That was Ni in TiN, by 0.06, which can leave its site in several directions. A metal's expansion is an estimate, corrected by the finer mesh's stress and a guessed stiffness, and can differ by 0.05 Å from its relaxed structure's.", "doubts": ["Some of these results are doubtful; see the notes after them."], "segregation_energy_on_the_site_nearest_the_fault's_middle_eV": {"r2SCAN": -0.264, "PBEsol": -0.248, "RPBE": -0.236}, "agreement": "The methods agree on the sign. They span 0.028, or 11% of their mean size.", "sites": [{"height_ang": -1.17, "segregation_energy_eV": {"r2SCAN": -0.264, "PBEsol": -0.248, "RPBE": -0.236}, "r2SCAN": {"without_the_guest": {"stacking": "cubic", "neighbours_ang": "3 Ti at 2.888, 3 Ti at 2.895, 6 Ti at 2.936"}, "neighbours_ang": "3 Ti at 2.866, 3 Ti at 2.871, 6 Ti at 2.912", "move_off_the_site_ang": 0.02, "moment_muB": 0.0, "segregation_on_the_coarser_mesh_eV": -0.254}}, {"height_ang": -3.51, "segregation_energy_eV": {"r2SCAN": -0.193, "PBEsol": -0.166, "RPBE": -0.161}, "r2SCAN": {"without_the_guest": {"stacking": "hexagonal", "neighbours_ang": "3 Ti at 2.883, 3 Ti at 2.888, 6 Ti at 2.936"}, "neighbours_ang": "3 Ti at 2.841, 3 Ti at 2.853, 6 Ti at 2.921", "move_off_the_site_ang": 0.02, "segregation_on_the_coarser_mesh_eV": -0.185}}, {"height_ang": -5.84, "segregation_energy_eV": {"r2SCAN": -0.013}, "r2SCAN": {"without_the_guest": {"stacking": "hexagonal", "neighbours_ang": "3 Ti at 2.868, 3 Ti at 2.883, 6 Ti at 2.936"}, "neighbours_ang": "6 Ti at 2.838, 6 Ti at 2.903", "move_off_the_site_ang": 0.01, "segregation_on_the_coarser_mesh_eV": -0.017}}, {"height_ang": -8.16, "segregation_energy_eV": {"r2SCAN": 0.019}, "r2SCAN": {"without_the_guest": {"stacking": "hexagonal", "neighbours_ang": "3 Ti at 2.868, 3 Ti at 2.876, 6 Ti at 2.936"}, "neighbours_ang": "5 Ti at 2.834, 1 Ti at 2.837, 6 Ti at 2.901", "move_off_the_site_ang": 0.0, "segregation_on_the_coarser_mesh_eV": 0.021}}, {"height_ang": -10.48, "role": "the reference", "stands_at_eV": 0.0, "r2SCAN": {"without_the_guest": {"stacking": "hexagonal", "neighbours_ang": "3 Ti at 2.871, 3 Ti at 2.876, 6 Ti at 2.936"}, "neighbours_ang": "6 Ti at 2.836, 6 Ti at 2.900", "move_off_the_site_ang": 0.0}}], "change_in_the_fault's_energy_for_each_percent_of_those_sites_mJ_per_m2": {"about": "It's an estimate for dilute guests spread at random, with no segregation. One part sums the energies on the 6 atomic planes of Ti nearest the fault, and is uncertain by about 2.4, from the reference alone. The other is from the fault's own stress, as each per cent changes the lattice by −0.074%, taken as alike along all axes.", "r2SCAN": -20.7, "its_parts": {"from_the_sites": -20.2, "from_the_lattice": -0.6}}, "relaxation_volume_at_the_reference_from_the_cell's_pressure_r2SCAN_ang3": -3.8, "clean_fault_r2SCAN": {"energy_mJ_per_m2": 343, "expansion_along_the_normal_ang": 0.08, "volume_for_each_site_ang3": 17.38}, "perfect_crystal_r2SCAN": {"space_group": "P6_3/mmc (194)", "unstrained_cell_to_which_the_indices_refer": {"a_ang": 2.936, "b_ang": 2.936, "c_ang": 4.639, "alpha": 90.0, "beta": 90.0, "gamma": 120.0}, "bulk_modulus_at_fixed_shape_and_sites_GPa": 117}, "structures_r2SCAN": {"about": "The atoms are those nearest the guest, in Å from it, with z along the fault's normal.", "cell_ang": [[8.808, -5.085, 0.0], [0.0, 10.17, 0.0], [-1.468, -0.848, 23.278]], "at_a_height_of_-1.17_ang": ["Ga 0.000 0.000 0.000", "Ti 0.001 -1.685 2.317", "Ti -1.459 0.843 2.317", "Ti 1.463 0.845 2.316", "Ti 1.424 -0.824 -2.352", "Ti -0.001 1.646 -2.352", "Ti -1.427 -0.824 -2.351", "Ti 1.461 2.518 -0.035", "Ti 2.911 0.006 -0.035", "Ti -1.450 -2.524 -0.035", "Ti -2.911 0.006 -0.035", "Ti 1.450 -2.527 -0.035", "Ti -1.463 2.519 -0.035", "Ti -2.982 -1.722 2.368", "Ti 2.986 -1.722 2.368", "Ti 0.002 3.447 2.368", "Ti 2.988 1.725 -2.395", "Ti -0.001 -3.451 -2.395", "Ti -2.989 1.724 -2.395", "Ti -0.001 0.000 -4.669", "Ti 1.465 -0.843 4.639", "Ti 0.002 1.690 4.639", "Ti -1.462 -0.844 4.641", "Ti -1.473 -4.207 2.317", "Ti -4.380 0.828 2.317", "Ti 1.478 -4.207 2.317", "Ti -2.904 3.383 2.317", "Ti 4.384 -0.858 -2.356", "Ti 1.449 4.225 -2.356", "Ti 2.933 -3.369 -2.356"], "at_the_reference": ["Ga 0.000 0.000 0.000", "Ti -1.434 -0.828 -2.303", "Ti 1.435 -0.829 2.302", "Ti 1.433 -0.828 -2.302", "Ti 0.000 1.657 2.302", "Ti 0.000 1.655 -2.302", "Ti -1.436 -0.829 2.302", "Ti 1.481 2.493 -0.005", "Ti 2.899 0.036 -0.005", "Ti -1.418 -2.529 -0.005", "Ti -2.899 0.037 -0.005", "Ti 1.419 -2.530 -0.005", "Ti -1.482 2.494 -0.005", "Ti 2.977 1.719 2.339", "Ti 0.000 -3.438 2.339", "Ti -2.978 1.719 2.339", "Ti 2.977 1.719 -2.341", "Ti 0.000 -3.438 -2.341", "Ti -2.977 1.719 -2.341", "Ti 0.000 0.000 4.606", "Ti 0.001 0.000 -4.618", "Ti -4.379 -0.836 2.312", "Ti -2.914 -3.375 2.312", "Ti 2.913 -3.375 2.313", "Ti 2.913 -3.374 -2.316", "Ti 4.378 -0.836 -2.315", "Ti -1.466 4.210 2.313", "Ti -1.466 4.210 -2.316", "Ti 1.465 4.210 -2.315", "Ti -0.001 5.058 -0.005"]}, "notes_on_the_results": {"doubts": ["r²SCAN gave the host's atoms moments of up to 0.37 μB, though it isn't a magnet. It tends to overstate metals' magnetism."]}, "run_times": ["r²SCAN relaxation of the perfect crystal, in the DFT code (2 atoms): 17 s on 8 vCPUs (AMD EPYC).", "r²SCAN relaxation of a fault, with single points of it and of the perfect crystal, in the DFT code (10 atoms): 127 s on 16 vCPUs (AMD EPYC).", "a search of a guest's sites and forms on the learned potential PET-MAD (120 atoms): 42 s on 16 vCPUs (AMD EPYC).", "r²SCAN runs of the wide cell without a guest, in the DFT code, 2 runs (120 atoms): 146 to 194 s each on 16 vCPUs (AMD EPYC, Intel Xeon).", "r²SCAN relaxation and single point of a guest at one site, in the DFT code, 5 runs (120 atoms): 776 to 5,480 s each on 32 vCPUs (AMD EPYC, AMD EPYC 9755, Intel Xeon).", "PBEsol search for the perfect crystal's volume, in the DFT code (2 atoms): 5 s on 8 vCPUs (AMD EPYC).", "PBEsol single points on r²SCAN's structures, in the DFT code, 2 runs (120 atoms): 788 to 977 s each on 16 vCPUs (Intel Xeon).", "PBEsol single points on r²SCAN's structures, in the DFT code (120 atoms): 28 s on one H100.", "RPBE search for the perfect crystal's volume, in the DFT code (2 atoms): 7 s on 8 vCPUs (AMD EPYC).", "RPBE single points on r²SCAN's structures, in the DFT code, 2 runs (120 atoms): 555 to 1,139 s each on 16 vCPUs (Intel Xeon, Intel Xeon 6975P-C).", "RPBE single points on r²SCAN's structures, in the DFT code (120 atoms): 32 s on one H100."]}